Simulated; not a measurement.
{"formula": "Ba6AsP3", "space_group": "R3", "property": "lattice thermal conductivity", "of": {"temperature_K": 300}, "method": {"name": "the phonons' Boltzmann equation with three-phonon, four-phonon and isotope scattering, and wave-like tunnelling between branches, on forces from r²SCAN+rVV10", "program": "The DFT code, phono3py 4.13 and FourPhonon 1.3, with our own scripts for the force constants", "known_error": "In our test of r²SCAN near 300 K on 44 crystals that are bonded in three dimensions, it lay typically 13% above single crystals' measured values and 50% above polycrystals', and one in ten was off by a factor of 2."}, "notes": ["As and P are ordered here on sites with like surroundings, over which a real sample may mix them at random. The conductivity is the ordered model's. Scattering by disorder is left out, so the disordered alloy's may be several times lower, above all where it mixes unlike masses.", "The conductivity is a mean over directions, for the perfect lattice as it is at 0 K, whether or not that survives to this temperature.", "The force constants were fitted to the forces in 142 randomly displaced supercells, with Born charges found by perturbation theory with r²SCAN.", "The strongest bonds set the cubic forces' share, which says little of a loosely held atom.", "The carriers' medians are weighted by the heat that each mode carries, and that of the free path needn't be the product of the other two. These medians follow whichever modes still carry the heat, so more scattering can raise them.", "Branches are counted from the lowest at each wavevector.", "The phonons' mesh has 1,089 wavevectors, and a listed mode's share of the heat is that of all its equivalent wavevectors together. The modes nearest Γ also stand for the longer waves that the mesh misses, so their shares, and those of the lowest frequencies, depend on the mesh.", "Tunnelling between branches is in the conductivity, and is left out of the shares of the heat and of the medians.", "An element's sites are numbered in the order in which the structure lists them.", "Wavevectors q are in the reciprocal axes of the conventional cell."], "caution": "The crystal's structure or ground state is in some doubt; see the notes after the results.", "values": {"conductivity_W_per_m_K": 1.1, "conductivity_by_axis_W_per_m_K": {"a": 1.1, "b": 1.1, "c": 1.2}, "isotopically_pure_conductivity_W_per_m_K": 1.1, "conductivity_in_100_nm_grains_W_per_m_K": 0.82, "conductivity_by_axis_within_one_100_nm_grain_W_per_m_K": {"a": 0.79, "b": 0.79, "c": 0.89}, "frequency_below_which_heat_is_carried_in_100_nm_grains_cm-1": {"50%": 35, "90%": 97}, "percent_of_heat_by_the_lowest_three_branches_in_100_nm_grains": 54, "lattice_thermal_diffusivity_mm2_per_s": 1.2, "isochoric_heat_capacity_MJ_per_m3_K": 0.97, "heat_carriers": {"median_free_path_nm": 24, "median_speed_km_per_s": 1.4, "median_lifetime_ps": 16, "percent_of_heat_capacity_that_carries_half_the_heat": 0.95}, "frequency_below_which_heat_is_carried_cm-1": {"50%": 25, "90%": 88}, "percent_of_heat_by_frequency_cm-1": {"0 to 20": 39, "20 to 40": 29, "40 to 60": 10, "60 to 80": 8, "80 to 100": 8, "100 to 120": 4, "over 120": 2}, "percent_of_heat_by_branch": {"1": 17, "2": 24, "3": 26, "4": 3, "5": 2, "6": 4, "7 to 30": 23}, "modes_that_carry_the_most_heat": [{"branch": 3, "at": "q = (1/11, 0, 0)", "equivalent_wavevectors": 6, "frequency_cm-1": 15, "speed_km_per_s": 3.4, "lifetime_ps": 48, "percent_of_heat": 5.1}, {"branch": 2, "at": "q = (1/11, 0, 0)", "equivalent_wavevectors": 6, "frequency_cm-1": 7, "speed_km_per_s": 1.6, "lifetime_ps": 200, "percent_of_heat": 4.5}, {"branch": 1, "at": "q = (1/11, 0, 0)", "equivalent_wavevectors": 6, "frequency_cm-1": 6, "speed_km_per_s": 1.5, "lifetime_ps": 150, "percent_of_heat": 2.9}, {"branch": 2, "at": "q = (1/11, 0, 1/3)", "equivalent_wavevectors": 6, "frequency_cm-1": 10, "speed_km_per_s": 1.5, "lifetime_ps": 130, "percent_of_heat": 2.7}, {"branch": 1, "at": "q = (0, 1/11, 1/3)", "equivalent_wavevectors": 6, "frequency_cm-1": 10, "speed_km_per_s": 1.4, "lifetime_ps": 120, "percent_of_heat": 2.3}, {"branch": 3, "at": "q = (1/11, 1/11, 0)", "equivalent_wavevectors": 6, "frequency_cm-1": 25, "speed_km_per_s": 3.4, "lifetime_ps": 27, "percent_of_heat": 2.2}, {"branch": 3, "at": "q = (1/11, 0, 1/3)", "equivalent_wavevectors": 6, "frequency_cm-1": 21, "speed_km_per_s": 3.0, "lifetime_ps": 26, "percent_of_heat": 2.2}, {"branch": 2, "at": "q = (0, 1/11, 1/3)", "equivalent_wavevectors": 6, "frequency_cm-1": 11, "speed_km_per_s": 1.6, "lifetime_ps": 81, "percent_of_heat": 2.0}], "heat_capacity_weighted_anharmonic_linewidth_percent_of_frequency": 3.0, "cubic_forces_at_classical_thermal_displacements_percent_of_harmonic": 21, "four_phonon_percent_of_heat_carrying_phonons_scattering": 5, "tunnelling_percent_of_conductivity": 12}, "structure": {"cell": {"a": 8.194, "c": 21.343}, "sites": [["Ba", "9b", 0.0035, 0.7058, 0], ["Ba", "9b", 0.0102, 0.2955, 0.5011], ["As", "3a", 0, 0, 0.1093], ["P", "3a", 0, 0, 0.396], ["P", "3a", 0, 0, 0.6068], ["P", "3a", 0, 0, 0.8975]], "relaxed_in": "r²SCAN+rVV10", "starting_structure": "a calculated one from the Alexandria database"}, "ground_state": {"method": "r²SCAN+rVV10", "program": "dft", "energy_above_hull_meV_per_atom": 70, "magnetic_order": "none"}, "notes_on_the_results": {"notes": ["The conductivity would be 5% higher without four-phonon scattering, and 1% lower in the relaxation-time approximation.", "Our own correction for the longest sound waves, which phono3py's mesh samples poorly, gives 11% of the conductivity.", "The grains' walls are taken to scatter every phonon. The conductivity in grains includes 0.14 W/(m K) of tunnelling, which was calculated again with the walls' scattering added to the modes' widths. The values by axis within one grain include tunnelling.", "Tunnelling isn't calculated again for the mean values without four-phonon scattering and with one isotope of each element, but is held at 0.13 W/(m K).", "By the fitted force constants, the lowest optical mode at Γ is 54 cm⁻¹, with 100% of its kinetic energy on Ba (53% on Ba1 and 47% on Ba2); and the lowest mode of the waves that double the cell, at q = (1/2, 0, 1/2), is 14 cm⁻¹, with 86% of its kinetic energy on Ba (58% on Ba2 and 28% on Ba1). Under 40 cm⁻¹ the fit can be off by tens of cm⁻¹, and can hide a weak instability. A mode can be low because its atoms are heavy, so these shares needn't show which atom is held most loosely.", "A separate calculation of its harmonic spectrum, by frozen waves, found no imaginary mode at its own wavevectors.", "The remaining notes are on the crystal's structure and ground state.", "At its size, the gap in r²SCAN+rVV10 is typically 20 to 40% too narrow, by our tests, and can be under half the real one."]}, "run_times": {"this_property": ["Drawing of randomly displaced supercells: 1 s on 4 vCPUs (AMD EPYC).", "r²SCAN+rVV10 single point, 122 runs: from 5 s (40 atoms, 4 k-points) to 28 s (50 atoms, 2×2×2 k-mesh) on 16 vCPUs (AMD EPYC), summing to 26 min.", "r²SCAN+rVV10 single point, 24 runs (30 atoms, 4 k-points): 16 to 20 s each on 4 vCPUs (AMD EPYC), summing to 7.2 min.", "r²SCAN DFPT permittivity and Born charges with their ground state (10 atoms, 4×4×4 k-mesh, further k-points of its own for the field's response): 38 s on 16 vCPUs (AMD EPYC).", "phono3py and FourPhonon, phonon Boltzmann transport with three-phonon scattering and randomly sampled four-phonon processes, after a fit of force constants to given forces (10 atoms, 1,089 three-phonon q-points): 3.8 min on 16 vCPUs (Intel Xeon).", "Together these used 8.6 vCPU-hours."]}}